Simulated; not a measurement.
{"formula": "LaBO3", "space_group": "P2_1/m", "property": "point defect", "of": {"defect": "interstitial O"}, "method": {"name": "DD-RSH-CAM supercell at one k-point, with the atoms held where r²SCAN left them after a search in PBEsol, and corrected for its size", "program": "VASP 6.6.1, with our DFT code for the band gap and the permittivities, and pydefect 0.10.1 for the correction"}, "notes": ["Charges from +2 to −2 were calculated, in a supercell of 60 atoms whose images lie 10.0 Å apart. There, at one mean-value k-point, away from Γ, VASP relaxed 16 defect structures with PBEsol, and then, with r²SCAN, the best at each charge that the defect held. A relaxation stops, often at its first step in the second functional, once it is predicted to gain under 4 meV more in the first or 8 meV in the second, and that gain is counted. One that runs out of steps may have up to 50 meV left. The size correction (after Kumagai and Oba) uses a static permittivity of 11.9 to 17.5 by axis.", "Each charge's spin was chosen at a k-point that splits degenerate levels, and in PBEsol unless another came close there, so a higher one may be the true one. Only its likeliest places were calculated, so a lower one may have been missed. Only the nearest neighbours are listed, so longer bonds may be left out.", "The remaining notes are on the crystal's structure and ground state.", "A real form can lie above another if it is made at high pressure or temperature. DFT can also misrank two forms, as r²SCAN puts rutile above anatase, and hcp Co above bcc.", "The gap in r²SCAN is typically 20 to 30% too narrow, by our tests."], "caution": "Some of these results are doubtful; see the notes after them.", "values": {"host_band_gap_eV": 8.12, "stable_charges": [1, 0, -2], "transition_levels": [{"charges": "+1/0", "above_valence_band_eV": 1.51, "below_conduction_band_eV": 6.6}, {"charges": "0/-2", "above_valence_band_eV": 3.24, "below_conduction_band_eV": 4.88}]}, "structure": {"cell": {"a": 4.188, "b": 5.09, "c": 6.339, "beta": 107.87}, "sites": [["La", "2e", 0.12, 0.25, 0.2756], ["B", "2e", 0.4974, 0.25, 0.753], ["O", "2e", 0.8264, 0.25, 0.8836], ["O", "4f", 0.3421, 0.0173, 0.6721]], "relaxed_in": "r²SCAN", "starting_structure": "a measured one from the Crystallography Open Database"}, "ground_state": {"method": "r²SCAN", "program": "our DFT code", "energy_above_hull_meV_per_atom": 16, "magnetic_order": "none"}, "notes_on_the_results": {"notes": ["VASP then ran DD-RSH-CAM on five of the defect's structures and on the perfect cell, with the atoms held. Those are the states that were stable in r²SCAN or might become so, and the hybrid hasn't tested any other charge. The valence-band top is the perfect cell's highest level, moved by r²SCAN's step from its k-point to the true top, and the gap of 8.1 eV is DD-RSH-CAM's by our DFT code. DD-RSH-CAM's share of exact exchange falls from 100% at short range to 29% at long range, which is the inverse of the crystal's electronic permittivity, and is half way between at 0.3 Å.", "As the Fermi level rises through the gap, the defect's charge goes from +1 to 0, then −2. (+1/0) lies 1.51 eV above the valence-band top and 6.60 eV below the conduction-band bottom. (0/−2) lies 3.24 eV above the valence-band top and 4.88 eV below the conduction-band bottom. It takes more than one electron at once (negative U), and there the charge −1 lies 0.13 eV higher.", "Counting from the valence-band top, the study from r²SCAN's energies, in HSE06's gap of 6.3 eV, has (+1/0) at 0.59 eV; (0/−2) at 1.85 eV. That puts (+1/0) 5.66 eV and (0/−2) 4.40 eV below HSE06's conduction-band bottom.", "At a charge of −2, it has 1 B at 1.42 Å. At a charge of 0, it has 1 B at 1.45 Å and 1 O at 1.51 Å. At a charge of +1, with one unpaired electron and 78% of the atoms' spin on two O, it has 1 O at 1.41 Å.", "At a charge of +1, DD-RSH-CAM leaves a force of 2.7 eV/Å, net of any in the perfect cell, on an atom, so that state might gain up to some tenths of an eV by relaxing.", "Much of the conduction-band bottom lies on La, whose 4f levels r²SCAN misplaces, so the defect's levels are less sure than usual.", "In the study in r²SCAN, the last hole at a charge of +1 is bound hardly more deeply, if at all, than one that traps itself in the perfect crystal, which gains 0.56 eV with its self-interaction avoided. So it may belong or pass to the host, and that charge may not be stable. In our tests on nine oxides of Zn, Cd or main-group metals, DD-RSH-CAM's gap was always wider than the measured one, by 0.7 eV on average. So this gap may be too wide, and levels may lie nearer one edge or both than is given.", "The remaining notes are on the crystal's structure and ground state.", "The crystal lies 16 meV per atom above another structure of this formula, a measured one (COD 2208746) in space group Pnma."], "on_the_method": {"known_error": "This sort of defect wasn't checked systematically, but donors' levels deeper than 0.1 eV were 0.4 eV from measured ones on average, and anion vacancies' 0.2 eV."}}, "run_times": {"this_property": ["Our DFT code, r²SCAN DFPT permittivity and Born charges with their ground state (10 atoms, 72 k-points, further k-points of its own for the field's response): 8 s on 16 vCPUs (AMD EPYC).", "Our DFT code, RPA@r²SCAN dielectric matrix at one q-point with its ground state (10 atoms, 4 k-points, 1,154 empty bands, 150 eV screening cutoff): 13 s on 16 vCPUs (AMD EPYC).", "Our DFT code, DD-RSH-CAM single point (10 atoms, 40 k-points): 24 s on 16 vCPUs (Intel Xeon Platinum 8488C).", "Our DFT code, DD-RSH-CAM's screened stand-in single point with band energies (10 atoms, 40 k-points, bands at 3 k-points): 37 s on 16 vCPUs (AMD EPYC).", "Our DFT code, r²SCAN single point (10 atoms, 72 k-points): 7 s on 4 vCPUs (AMD EPYC).", "Our DFT code, HSE06 single point with band energies (10 atoms, 40 k-points, bands at 3 k-points): 35 s on 16 vCPUs (AMD EPYC).", "Our DFT code, r²SCAN single point with band energies (10 atoms, 144 k-points, bands at 4 k-points): 9 s on 4 vCPUs (AMD EPYC).", "Our DFT code, r²SCAN DFPT Γ-point phonons, permittivity and Born charges with their ground state (10 atoms, 72 k-points, further k-points of its own for the field's response): 13 s on 16 vCPUs (AMD EPYC).", "pydefect, finite-size charge corrections, 20 runs: 1 to 4 s each on 4 vCPUs, summing to 48 s.", "Its runs, timed or not, include those on the perfect crystal, and the semilocal search for the defect's structures."]}}